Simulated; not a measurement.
{"formula": "WMo14Cr", "space_group": "P4/mmm", "property": "Bader charges", "method": {"name": "r²SCAN, with Bader's analysis of the density", "program": "our DFT code", "known_error": "In our tests on over 100 crystals, our DFT code's and VASP's mean charges of an element differed by 0.01 e in the median, and by about 0.3 e at most, in perchlorates, where our DFT code's match a calculation with all the electrons."}, "notes": ["Sites are numbered by element in the order of the structure's list, and are given only where an element's atoms differ by 0.05 e or more.", "A Bader charge is not an oxidation state: in a salt it's usually smaller, and in an alloy it also counts how the atoms share the space.", "Our own script averages the atoms' charges, and gives any maximum of the density on a bond between two like atoms of a non-metal or metalloid to those atoms.", "Electrons between the atoms, as in an electride, count as an atom's unless the density has a maximum there.", "The values leave out spin–orbit coupling.", "The remaining notes are on the crystal's structure and ground state.", "r²SCAN puts the magnetic metals Cr, Fe and Co too low in energy beside many of their compounds, so one that has been made can seem unstable, most of all where that element is among its competing phases.", "r²SCAN can give a metal moments that are too large, or that the real one lacks, and can choose the wrong order."], "structure": {"cell": {"a": 6.275, "c": 6.276}, "sites": [["W", "1a", 0, 0, 0], ["Mo", "1b", 0, 0, 0.5], ["Mo", "1d", 0.5, 0.5, 0.5], ["Mo", "2e", 0, 0.5, 0.5], ["Mo", "2f", 0, 0.5, 0], ["Mo", "8r", 0.2516, 0.2516, 0.2488], ["Cr", "1c", 0.5, 0.5, 0]], "relaxed_in": "r²SCAN", "starting_structure": "a calculated one from the Alexandria database"}, "values": {"mean_charges_e": {"W": -0.18, "Mo": -0.01, "Cr": 0.27}, "charges_of_unlike_sites_e": {"Mo1": 0.04, "Mo2": -0.04, "Mo3": 0.0, "Mo4": 0.0, "Mo5": -0.01}, "mean_basin_volumes_Å3": {"W": 16.8, "Mo": 15.6, "Cr": 12.0}}, "ground_state": {"method": "r²SCAN", "program": "our DFT code", "energy_above_hull_meV_per_atom": 39, "magnetic_order": "ferromagnetic"}, "run_times": {"this_property": ["Our DFT code, r²SCAN single point with Bader charges (16 atoms, 864 k-points, spin-polarised): 99 s on 16 vCPUs (AMD EPYC)."]}}